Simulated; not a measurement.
{"formula": "BaAu6Sb4", "space_group": "P-6", "property": "Mössbauer parameters", "of": {"nucleus": "121Sb"}, "method": {"name": "r²SCAN", "program": "dft", "known_error": "In our tests its isomer shifts missed 16 measured ones by 0.5 mm/s on average, and its quadrupole couplings missed 83 measured ones of various elements, three of them Sb's, by 10% in the median."}, "notes": ["The parameters are for atoms at rest. Velocities are for the γ ray of 37.13 keV. The coupling is eQVzz, for the ground level's tabulated quadrupole moment Q of −543 mb (Stone, IAEA, INDC(NDS)-0833, 2021). A site's number counts its element's sites in the structure's order.", "The isomer shift is against InSb, from the density at the nucleus by a straight line that is fitted to the measured shifts of 16 sites. In our tests that line put InSb itself at +0.47 mm/s, and not at zero. How well it ranks similar crystals hasn't been tested.", "Spin–orbit coupling is left out, which can move the gradients at and beside Au and Sb. In our tests it moved some heavy elements' by next to nothing, and Bi's in Bi₂Se₃ by over half."], "caution": "Some of these results are doubtful; see the notes after them.", "structure": {"cell": {"a": 8.119, "c": 4.703}, "sites": [["Ba", "1a", 0, 0, 0], ["Au", "3j", 0.5423, 0.0872, 0], ["Au", "3k", 0.0805, 0.3723, 0.5], ["Sb", "1c", "1/3", "2/3", 0], ["Sb", "3k", 0.3694, 0.3021, 0.5]], "relaxed_in": "r²SCAN", "starting_structure": "a calculated one from the Alexandria database"}, "values": {"sites": {"Sb1": {"isomer_shift_mm_per_s": -4.55, "quadrupole_coupling_mm_per_s": -2.44, "Vzz_1e21_V_per_m2": 5.58, "asymmetry": 0, "Vzz_axis": "along c"}, "Sb2": {"isomer_shift_mm_per_s": -1.08, "quadrupole_coupling_mm_per_s": -3.82, "Vzz_1e21_V_per_m2": 8.72, "asymmetry": 0.46, "Vzz_axis": "at right angles to c"}}, "mean_isomer_shift_mm_per_s": -1.95}, "ground_state": {"method": "r²SCAN", "program": "dft", "energy_above_hull_meV_per_atom": 75, "magnetic_order": "none"}, "notes_on_the_results": {"notes": ["At Sb1, a coarser mesh of k-points changes the quadrupole coupling by 0.29 mm/s.", "By Löwdin's projections, Sb1's valence shell holds 1.94 s and 3.35 p electrons, of which the p orbital along the axis of Vzz holds 1.09 electrons, and the two across it 1.13 each on average; Sb2's valence shell holds 1.75 s and 3.57 p electrons, of which the p orbital along the axis of Vzz holds 1.15 electrons, and the two across it 1.21 each on average. These counts move charge from anions to cations, so they compare only between sites with like neighbours, and to about 0.03 electron. In our tests an imbalance of under 0.2 electron followed the gradient poorly. In a few test crystals an s electron was worth about −19 mm/s of shift, and a p electron +1."]}, "run_times": {"this_property": ["r²SCAN single point with electric field gradients (11 atoms, 896 k-points): 14 s on 16 vCPUs (AMD EPYC).", "r²SCAN single point with electric field gradients (11 atoms, 396 k-points): 57 s on 4 vCPUs (Intel Xeon).", "r²SCAN single point (11 atoms, 396 k-points): 1.8 min on 4 vCPUs (Intel Xeon).", "Together these used 15 vCPU-minutes."]}}